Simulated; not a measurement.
{"formula": "SrSbS2F", "space_group": "P-1", "property": "point defect", "of": {"defect": "Li on Sr's site", "site": ["Sr", "2i", 0.2318, 0.4792, 0.106]}, "method": {"name": "r²SCAN+rVV10 supercell at one k-point, searched from several starting structures in PBEsol, corrected for its size, and set against HSE06's band edges", "program": "VASP 6.6.1, with our DFT code for the band edges and the permittivity, and pydefect 0.10.1 for the correction", "known_error": "Twenty-four acceptors' levels were 0.26 eV from measured ones on average, and mostly too deep, and localised holes were up to 0.8 eV too deep; formation energies were 0.5 eV off for Schottky and Frenkel pairs, nearly all in halides, and a like calculation of neutral oxygen vacancies was 0.8 eV off."}, "notes": ["F₂ is taken as no richer than at 1000 K and 1 bar, and all else is at 0 K.", "Only the nearest neighbours are listed, so longer bonds may be left out.", "The remaining notes are on the crystal's structure and ground state.", "The gap in r²SCAN+rVV10 is typically 20 to 30% too narrow, by our tests."], "caution": "Some of these results are doubtful; see the notes after them.", "structure": {"cell": {"a": 5.785, "b": 5.857, "c": 13.34, "alpha": 85.58, "beta": 86.12, "gamma": 89.84}, "sites": [["Sr", "2i", 0.2318, 0.4792, 0.106], ["Sr", "2i", 0.2682, 0.0162, 0.8939], ["Sb", "2i", 0.2295, 0.9635, 0.3688], ["Sb", "2i", 0.2735, 0.5975, 0.6318], ["S", "2i", 0.1599, 0.3813, 0.3772], ["S", "2i", 0.2186, 0.9615, 0.1909], ["S", "2i", 0.2809, 0.5278, 0.8093], ["S", "2i", 0.335, 0.0203, 0.6291], ["F", "2i", 0.0001, 0.2489, 0.9993], ["F", "2i", 0.5, 0.2516, 0.9992]], "relaxed_in": "r²SCAN+rVV10", "starting_structure": "a calculated one from the Open Quantum Materials Database"}, "values": {"host_band_gap_eV": 2.06, "stable_charges": [0, -1], "further_charges_may_be_stable": true, "transition_levels": [{"charges": "0/-1", "above_valence_band_eV": 0.7, "below_conduction_band_eV": 1.36, "kind": "hole localised at the defect"}], "formation_energy_with_fermi_level_at_valence_band_top_eV": {"0": 1.87, "-1": 2.57}, "formation_energy_with_fermi_level_in_mid_gap_eV": 1.54, "growth_for_these_energies": {"favours_the_defect": "most", "chemical_potentials_from_elements_at_0_K_eV": {"Li": -2.44, "Sr": -5.24}, "in_equilibrium_with": ["elemental S", "solid LiF from the Materials Project", "solid Sb₂S₃ from the Materials Project"]}, "unpaired_electrons": {"0": 1, "-1": 0}, "capture_of_a_carrier": {"charge_before": 0, "captures": "electron", "zero_phonon_line_eV": 1.36, "relaxation_energy_eV": 0.71, "mean_phonon_energy_meV": 24, "huang_rhys_factor": 29.4, "classical_barrier_to_nonradiative_capture_eV": 0.15, "emission_peak_if_radiative_eV": 0.65, "emission_width_at_300_K_eV": 0.47}}, "ground_state": {"method": "r²SCAN+rVV10", "program": "our DFT code", "energy_above_hull_meV_per_atom": 0, "magnetic_order": "none"}, "notes_on_the_results": {"notes": ["Charges from +1 to −1 were calculated, in a supercell of 80 atoms whose images lie 11.7 Å apart. There, at one mean-value k-point, away from Γ, VASP relaxed ten defect structures with PBEsol, and then, with r²SCAN+rVV10, the best at each charge that the defect held. A relaxation stops, often at its first step in the second functional, once it is predicted to gain under 4 meV more in the first or 8 meV in the second, and that gain is counted. One that runs out of steps may have up to 50 meV left. The size correction (after Kumagai and Oba) uses a static permittivity of 10.0 to 14.3 by axis. Of two sites it is on the one that is lowest at a charge of −1, by 0.01 eV in PBEsol. Its other charges were started only there, and on another site its levels may differ.", "Aligned by the mean electrostatic potential, HSE06's valence-band top lies 0.31 eV below r²SCAN+rVV10's, and its conduction-band bottom 0.16 eV above r²SCAN+rVV10's, whose gap is 1.59 eV with the supercell's settings. These values leave out spin–orbit coupling, which hardly changes the ground state's gap. Unless it is said below, a deep level stays put while those edges move, so its depth changes by that edge's shift.", "At the level (0/−1) the hole is localised on a pair of S that were 3.67 Å apart. Its energy is taken from the orbital that it empties, in the distorted cell with that orbital filled, since r²SCAN would spread it out, and moves with the valence-band top from r²SCAN to HSE06. It isn't known whether the defect can turn positive, since no starting structure put a second hole into the first one's distortion.", "At a charge of −1, it has 4 F at 2.04 to 2.08 Å, where Sr had 4 F at 2.49 Å and 4 S at 3.10 to 3.15 Å (of which 4 S are now 3.55 to 3.67 Å away), and lies 1.0 Å off the site. At a charge of 0 the defect has the localised hole. It is shared by two S, which close from 3.67 to 3.15 Å and hold 54% and 27% of its orbital.", "At a charge of 0 the defect can capture an electron from the conduction-band bottom, which frees 1.36 eV. The atoms then move, by 4.5 amu^½ Å in mass-weighted distance, and give 0.71 eV to phonons, so the emission peaks at 0.65 eV. Of that relaxation, 0.15 eV is the correction for the cell's size, mostly for the ions' polarisation beyond it. The motion and its forces are only those within the cell. By the forces that set off that motion, the phonons' mean energy is 24 meV, and so the Huang–Rhys factor is 29. That makes the band 0.31 eV wide at half its height in the cold, and 0.47 eV at 300 K. The two states' parabolas cross 0.15 eV up, which is the classical barrier to capture without light. Any error in HSE06's gap passes into these energies. Stiff modes rule the phonons' mean energy, so the Huang–Rhys factor is a lower bound. In our tests in GaN, this method's emission peaks were 0.15 to 0.9 eV too low.", "By this method a hole also traps itself in the perfect crystal, by 0.18 eV, so no more than the rest of its depth binds it to the defect."]}, "run_times": {"this_property": ["Our DFT code, r²SCAN single point (20 atoms, 24 k-points): 19 s on 4 vCPUs (AMD EPYC).", "Our DFT code, r²SCAN single point (20 atoms, 100 k-points): 16 s on 16 vCPUs (AMD EPYC).", "Our DFT code, r²SCAN single point with band energies, 3 runs (20 atoms, 24 k-points): from 8 s (bands at 15 k-points) to 13 s (bands at 70 k-points) on 16 vCPUs (AMD EPYC), summing to 33 s.", "Our DFT code, HSE06 single point with band energies (20 atoms, 24 k-points, bands at 3 k-points): 2.0 min on 32 vCPUs (Intel Xeon).", "Our DFT code, r²SCAN single point with band energies (20 atoms, 50 k-points, bands at 4 k-points): 13 s on 16 vCPUs (Intel Xeon).", "Our DFT code, r²SCAN DFPT Γ-point phonons, permittivity and Born charges with their ground state (20 atoms, 36 k-points, further k-points of its own for the field's response): 4.0 min on 16 vCPUs (Intel Xeon).", "pydefect, finite-size charge corrections, 17 runs: 1 to 6 s each on 4 vCPUs, summing to 47 s.", "Its runs, timed or not, include those on the perfect crystal, and any on an element, but not those behind its hull of competing phases."]}}